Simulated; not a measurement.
{"formula": "LaIn2Pb", "space_group": "P4/mmm", "property": "Bader charges", "method": {"name": "r²SCAN, with Bader's analysis of the density", "program": "our DFT code", "known_error": "In our tests on over 100 crystals, our DFT code's and VASP's mean charges of an element differed by 0.01 e in the median, and by about 0.3 e at most, in perchlorates, where our DFT code's match a calculation with all the electrons."}, "notes": ["A Bader charge is not an oxidation state: in a salt it's usually smaller, and in an alloy it also counts how the atoms share the space.", "Our own script averages the atoms' charges, and gives any maximum of the density on a bond between two like atoms of a non-metal or metalloid to those atoms.", "Electrons between the atoms, as in an electride, count as an atom's unless the density has a maximum there.", "The values leave out spin–orbit coupling."], "values": {"mean_charges_e": {"La": 1.28, "In": -0.35, "Pb": -0.59}, "mean_basin_volumes_Å3": {"La": 24.0, "In": 28.4, "Pb": 31.7}}, "structure": {"cell": {"a": 4.76, "c": 4.966}, "sites": [["La", "1a", 0, 0, 0], ["In", "2e", 0, 0.5, 0.5], ["Pb", "1c", 0.5, 0.5, 0]], "relaxed_in": "r²SCAN", "starting_structure": "a calculated one from the Alexandria database"}, "ground_state": {"method": "r²SCAN", "program": "our DFT code", "energy_above_hull_meV_per_atom": 4, "magnetic_order": "none"}, "run_times": {"this_property": ["Our DFT code, r²SCAN single point with Bader charges (4 atoms, 1,764 k-points): 27 s on 4 vCPUs (Intel Xeon)."]}}